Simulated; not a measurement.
{"formula": "W3O8", "space_group": "Cmmm", "property": "electric field gradients and quadrupole couplings", "method": {"name": "r²SCAN+U (U = 3 eV on W)", "program": "dft", "known_error": "In our tests on 74 crystals, none a known magnet or with a U, 83 quadrupole couplings lay typically 10% from the measured ones, but small ones can be far off, and in four salts with nearly degenerate d orbitals Fe's Mössbauer splittings were mostly 1.6 to 3 times too large."}, "notes": ["The gradients are for atoms at rest. Vzz is the tensor's principal value of largest size. A coupling is the size of eQVzz/h, for the isotope's tabulated quadrupole moment Q (Stone, IAEA, INDC(NDS)-0833, 2021). A site's number counts its element's sites in the structure's order.", "Spin–orbit coupling is left out, which can move the gradients at and beside W. In our tests it moved some heavy elements' by next to nothing, and Bi's in Bi₂Se₃ by over half.", "We haven't compared a gradient at W1 and W2 with measurement, so the known error doesn't cover it.", "The gradients are those of the magnetic state, whose order, uneven filling of the orbitals or slight distortion can give a site a gradient or an asymmetry that the structure's symmetry forbids. Where it makes a site's atoms differ, the largest is given. An NQR line leaves out the hyperfine field of that order, which would split it.", "The remaining notes are on the crystal's structure and ground state.", "The magnetic orders were compared without spin–orbit coupling, which is strong on W, and can change which is lowest.", "r²SCAN+U can choose the wrong magnetic order, or give one to a crystal that really has none.", "A U can give moments to a compound with one d electron that really has none, as it does the metal SrVO₃, and VO₂, whose ions really pair."], "caution": "Some of these results are doubtful; see the notes after them.", "values": {"sites": {"W1": {"Vzz_1e21_V_per_m2": 25.5, "asymmetry": 0.71}, "W2": {"Vzz_1e21_V_per_m2": -34.0, "asymmetry": 0.07}, "O1": {"Vzz_1e21_V_per_m2": 7.29, "asymmetry": 0.47, "Vzz_axis": "along b (towards a neighbouring W)", "isotope": "17O", "quadrupole_coupling_size_MHz": 4.52, "highest_NQR_line_MHz": 1.3}, "O2": {"Vzz_1e21_V_per_m2": -2.46, "asymmetry": 0.61, "Vzz_axis": "along b", "isotope": "17O", "quadrupole_coupling_size_MHz": 1.52, "highest_NQR_line_MHz": 0.429}, "O3": {"Vzz_1e21_V_per_m2": 2.28, "asymmetry": 0.44, "Vzz_axis": "along c (towards a neighbouring W)", "isotope": "17O", "quadrupole_coupling_size_MHz": 1.41, "highest_NQR_line_MHz": 0.408}, "O4": {"Vzz_1e21_V_per_m2": -5.01, "asymmetry": 0.61, "Vzz_axis": "along c", "isotope": "17O", "quadrupole_coupling_size_MHz": 3.1, "highest_NQR_line_MHz": 0.876}}}, "structure": {"cell": {"a": 6.367, "b": 10.494, "c": 3.788}, "sites": [["W", "2a", 0, 0, 0], ["W", "4i", 0, 0.3156, 0], ["O", "2b", 0.5, 0, 0], ["O", "2d", 0, 0, 0.5], ["O", "4j", 0, 0.3102, 0.5], ["O", "8p", 0.1855, 0.1516, 0]], "relaxed_in": "r²SCAN+U (U = 3 eV on W)", "starting_structure": "a calculated one from the Materials Project"}, "ground_state": {"method": "r²SCAN+U", "program": "dft", "energy_above_hull_meV_per_atom": 14, "magnetic_order": "ferromagnetic"}, "notes_on_the_results": {"notes": ["By Löwdin's projections, O1's p orbital along the axis of Vzz holds 1.52 electrons, and the two across it 1.69 each on average; O2's p orbital along the axis of Vzz holds 1.68 electrons, and the two across it 1.63 each on average; O4's p orbital along the axis of Vzz holds 1.73 electrons, and the two across it 1.61 each on average. These counts move charge from anions to cations, so they compare only between sites with like neighbours, and to about 0.03 electron. In our tests an imbalance of under 0.2 electron followed the gradient poorly.", "At W1 and W2, a coarser mesh of k-points may change the gradient by up to a quarter, or by 0.04 × 10²¹ V/m² where it is small.", "The remaining notes are on the crystal's structure and ground state.", "The electrons with a U may settle in several states, and this is the lowest that a search found in this cell.", "The crystal comes out as a metal with its U, which suits insulators: a U favours moments, and an order of charges or orbitals that would open a gap can be missed.", "A U works against bonds between atoms of Mo or W, and favours moments in their place: in our tests with r²SCAN, it removed the pairs of MoO₂'s measured structure, and took the real La₂Mo₂O₇ from 9 to 67 meV per atom above the hull. Here such atoms have moments and lie near enough to bond, so those moments, the structure and any gap may be false, and the crystal may seem more stable than it is."]}, "run_times": {"this_property": ["r²SCAN+U single point with electric field gradients, 2 runs (11 atoms, spin-polarised): 18 s (704 k-points) and 39 s (1,440 k-points) on 16 vCPUs (AMD EPYC).", "r²SCAN+U single point (11 atoms, 704 k-points, spin-polarised): 33 s on 16 vCPUs (AMD EPYC).", "Together these used 24 vCPU-minutes."]}}